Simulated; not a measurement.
{"formula": "SrAu2SnSe4", "space_group": "I222", "property": "point defect", "of": {"defect": "interstitial H"}, "method": {"name": "r²SCAN+rVV10 supercell at one k-point, searched from several starting structures in PBEsol, corrected for its size, and set against HSE06's band edges", "program": "VASP 6.6.1, with our DFT code for the band edges and the permittivity, and pydefect 0.10.1 for the correction", "known_error": "Hydrogen's levels were 0.07 eV from measured ones on average in eight semiconductors; formation energies were 0.5 eV off for Schottky and Frenkel pairs, nearly all in halides, and a like calculation of neutral oxygen vacancies was 0.8 eV off."}, "notes": ["Charges from +1 to −1 were calculated, in a supercell of 48 atoms whose images lie 11.4 Å apart. There, at one mean-value k-point, away from Γ, VASP relaxed eleven defect structures with PBEsol, and then, with r²SCAN+rVV10, the best at each charge that the defect held. A relaxation stops, often at its first step in the second functional, once it is predicted to gain under 4 meV more in the first or 8 meV in the second, and that gain is counted. One that runs out of steps may have up to 50 meV left. The size correction (after Kumagai and Oba) uses a static permittivity of 9 to 20 by axis.", "H₂ is taken as no richer than at 1000 K and 1 bar, and all else is at 0 K.", "Only its likeliest places were calculated, so a lower one may have been missed. Only the nearest neighbours are listed, so longer bonds may be left out."], "caution": "Some of these results are doubtful; see the notes after them.", "structure": {"cell": {"a": 6.806, "b": 7.849, "c": 8.288}, "sites": [["Sr", "2a", 0, 0, 0], ["Au", "4h", 0.5, 0.3105, 0], ["Sn", "2d", 0, 0.5, 0], ["Se", "8k", 0.2136, 0.3077, 0.1776]], "relaxed_in": "r²SCAN+rVV10", "starting_structure": "a calculated one, made by putting other elements into a structure from the Materials Project or the Crystallography Open Database and relaxing it with the learned potential PET-OMat"}, "values": {"host_band_gap_eV": 1.31, "stable_charges": [1, -1], "transition_levels": [{"charges": "+1/-1", "above_valence_band_eV": 0.36, "below_conduction_band_eV": 0.95}], "formation_energy_with_fermi_level_at_valence_band_top_eV": {"+1": 1.06, "-1": 1.79}, "formation_energy_with_fermi_level_in_mid_gap_eV": 1.13, "growth_for_these_energies": {"favours_the_defect": "most", "chemical_potentials_from_elements_at_0_K_eV": {"H": -0.71}, "in_equilibrium_with": ["H₂ gas at 1000 K and 1 bar"]}}, "ground_state": {"method": "r²SCAN+rVV10", "program": "our DFT code", "energy_above_hull_meV_per_atom": 54, "magnetic_order": "none"}, "notes_on_the_results": {"notes": ["Aligned by the mean electrostatic potential, HSE06's valence-band top lies 0.20 eV below r²SCAN+rVV10's, and its conduction-band bottom 0.21 eV above r²SCAN+rVV10's, whose gap is 0.90 eV with the supercell's settings. These values leave out spin–orbit coupling, which narrows the ground state's gap by 0.03 eV. Unless it is said below, a deep level stays put while those edges move, so its depth changes by that edge's shift.", "The level (+1/−1) takes more than one electron at once (negative U), and there the charge 0 lies 0.32 eV higher by a hydrogen-like estimate.", "At a charge of +1, it has 1 Se at 1.72 Å and 1 Au at 1.77 Å, and one Sr atom has moved 0.8 Å away from it. At a charge of −1, it has 1 Au at 1.60 Å, and one Au atom has moved 1.4 Å towards it.", "At a charge of −1 at least one starting structure didn't settle, or rearranged the whole cell, and is left out.", "The remaining notes are on the crystal's structure and ground state.", "At its size, the gap in r²SCAN+rVV10 is typically 20 to 40% too narrow, by our tests, and can be under half the real one."]}, "run_times": {"this_property": ["Our DFT code, r²SCAN single point, 2 runs (8 atoms): 11 s (45 k-points) and 18 s (192 k-points) on 4 vCPUs (AMD EPYC).", "Our DFT code, r²SCAN single point with band energies, 2 runs (8 atoms, 108 k-points): 18 s (bands at 8 k-points) and 38 s (bands at 95 k-points) on 4 vCPUs (AMD EPYC).", "Our DFT code, HSE06 single point with band energies (8 atoms, 4×4×4 k-mesh, bands at 1 k-point): 74 s on 16 vCPUs (Intel Xeon).", "Our DFT code, r²SCAN single point with band energies (8 atoms, 108 k-points, bands at 4 k-points): 7 s on 4 vCPUs (AMD EPYC).", "Our DFT code, r²SCAN DFPT Γ-point phonons, permittivity and Born charges with their ground state (8 atoms, 108 k-points, further k-points of its own for the field's response): 93 s on 16 vCPUs (Intel Xeon).", "Our DFT code, r²SCAN DFPT Γ-point phonons with their ground state (8 atoms, 384 k-points): 3.1 min on 16 vCPUs (Intel Xeon).", "pydefect, finite-size charge corrections, 11 runs: 2 s each on 4 vCPUs (AMD EPYC), summing to 22 s.", "Its runs, timed or not, include those on the perfect crystal, and any on an element, but not those behind its hull of competing phases."]}}